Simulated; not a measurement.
{"formula": "Y3Au3Bi4", "space_group": "I-43d", "property": "self-trapping of a carrier as a small polaron", "of": {"carrier": "electron"}, "method": {"name": "r²SCAN+rVV10 supercell at one k-point, searched from several distortions in PBEsol, with the carrier's self-interaction avoided by taking its energy from an orbital of the distorted, neutral cell and its forces from a run with a twentieth of it", "program": "VASP 6.6.1, with our DFT code for the permittivities", "known_error": "In 34 cases in oxides and halides, of which only three were free holes, it agreed with measurement on whether a carrier traps itself."}, "notes": ["A starting distortion around a single atom was calculated for Y and Au, and for no other element.", "The values leave out spin–orbit coupling.", "The remaining notes are on the crystal's structure and ground state.", "Without spin–orbit coupling, the gap in r²SCAN+rVV10 of a compound of Pb, Bi or Po can be far wider than the real one, as it is in PbTe and Bi₂Te₃.", "With spin–orbit coupling a gap in r²SCAN+rVV10 is usually too narrow, so it needn't be nearer the real one than the gap without."], "caution": "The crystal's structure or ground state is in some doubt; see the notes after the results.", "structure": {"cell": {"a": 10.061}, "sites": [["Y", "12a", 0.375, 0, 0.25], ["Au", "12b", 0.875, 0, 0.25], ["Bi", "16c", 0.0904, 0.0904, 0.0904]], "relaxed_in": "r²SCAN+rVV10", "starting_structure": "a calculated one from the Alexandria database"}, "values": {"trapping_energy_eV": 0.0}, "ground_state": {"method": "r²SCAN+rVV10", "program": "our DFT code", "energy_above_hull_meV_per_atom": 0, "magnetic_order": "none"}, "notes_on_the_results": {"notes": ["The supercell has 60 atoms, and its images lie 10.1 Å apart. In that cell, at one mean-value k-point, away from Γ, VASP relaxed two starting distortions with PBEsol, in which none bound the electron, and then the likeliest of them with r²SCAN+rVV10. In r²SCAN+rVV10, at that k-point, the undistorted cell's lowest empty orbital is 46% on Y, 29% on Bi and 25% on Au, counting only what lies within spheres about the atoms, which would miss much of it if it is s-like.", "No self-trapped electron was found. From the likeliest starting structure it spread too far to count as localised in both functionals, even when the forces that it exerts on the atoms were artificially increased. So the trapping energy is given as 0. A large polaron, wider than the cell, isn't ruled out.", "The remaining notes are on the crystal's structure and ground state.", "The ground state's band edges weren't searched for again with spin–orbit coupling, so its gap with that may be too wide."]}, "run_times": {"this_property": ["Our DFT code, r²SCAN single point, 2 runs (20 atoms): 17 s (3×3×3 k-mesh) and 31 s (5×5×5 k-mesh) on 4 vCPUs (AMD EPYC).", "Our DFT code, r²SCAN single point with band energies, 3 runs (20 atoms, 4×4×4 k-mesh): from 13 s (bands at 20 k-points) to 18 s (bands at 19 k-points) on 16 vCPUs (AMD EPYC), summing to 47 s.", "Our DFT code, r²SCAN DFPT Γ-point phonons, permittivity and Born charges with their ground state (20 atoms, 5×5×5 k-mesh, further k-points of its own for the field's response): 4.3 min on 16 vCPUs (AMD EPYC)."]}}